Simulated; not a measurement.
{"formula": "C18H20N6O6", "space_group": "P-1", "property": "orbital make-up of the electronic states", "method": {"name": "r²SCAN+rVV10, with Löwdin's projections of the states", "program": "our DFT code", "known_error": "In our tests on 61 crystals, our DFT code and VASP agreed within 0.05 eV on a centre and 1 point on a share nine times in ten, but another choice of orbitals often changes a share by 10 to 60% of itself, and typically moves a centre by 0.1 eV, or by 0.3 for an early metal's d and 0.7 for a metal's p."}, "notes": ["Our DFT code projects the states on free atoms' orbitals, made orthogonal by Löwdin's method, and our own script averages over energy, so counts and shares are approximate.", "A shell's centre is the mean energy of the middle 80% of its filled states, over all its element's atoms, and its marks are the means around their 10% and 90% points. Its count includes its share of the bonds, so a formally empty shell has one too.", "Energies are from the valence-band top, and states are counted down to −12 eV. A shell may have gaps between its marks, so its centre is a mean and needn't be a level. Weight in a distant band can pull a mark far out, and the centre too.", "The shares of the highest filled and the lowest empty state are means over any states that are degenerate with them. Those within 0.3 eV can differ, since a flatter band nearby can outweigh that state.", "The rest of the states lies in shells that aren't named, such as most elements' outer s, or in no orbital, as between the atoms.", "The remaining notes are on the crystal's structure and ground state.", "In a crystal of molecules, the gap in r²SCAN+rVV10 was typically 35 to 45% narrower than by G₀W₀ in our tests."], "caution": "Some of these results are doubtful; see the notes after them.", "values": {"filled_shells": {"C 2p": {"electrons_per_atom": 2.8, "centre_eV": -4.99, "lower_mark_eV": -9.4, "upper_mark_eV": -1.2}, "H 1s": {"electrons_per_atom": 0.6, "centre_eV": -6.13, "lower_mark_eV": -10.3, "upper_mark_eV": -3.3}, "O 2p": {"electrons_per_atom": 4.5, "centre_eV": -3.19, "lower_mark_eV": -8.3, "upper_mark_eV": -0.6}, "N 2p": {"electrons_per_atom": 3.0, "centre_eV": -6.47, "lower_mark_eV": -10.4, "upper_mark_eV": -1.3}}, "shares_within_0.3_eV_of_the_valence_band_top_percent": {"C 2p": 44, "N 2p": 29, "O 2p": 24, "H 1s": 2, "the rest": 2}, "shares_within_0.3_eV_of_the_conduction_band_bottom_percent": {"C 2p": 77, "N 2p": 17, "O 2p": 1, "the rest": 5}, "shares_of_the_highest_filled_state_percent": {"C 2p": 60, "N 2p": 32, "O 2p": 4, "H 1s": 2, "the rest": 2}, "shares_of_the_lowest_empty_state_percent": {"C 2p": 79, "N 2p": 14, "O 2p": 2, "H 1s": 1, "the rest": 5}}, "structure": {"cell": {"a": 7.45, "b": 8.532, "c": 8.552, "alpha": 65.75, "beta": 75.24, "gamma": 65.55}, "sites": [["C", "2i", 0.0138, 0.1321, 0.3403], ["C", "2i", 0.1724, 0.872, 0.5783], ["C", "2i", 0.1848, 0.0059, 0.4175], ["C", "2i", 0.1659, 0.6573, 0.2903], ["C", "2i", 0.1761, 0.4956, 0.2752], ["C", "2i", 0.206, 0.7905, 0.1448], ["C", "2i", 0.228, 0.4731, 0.1181], ["C", "2i", 0.2708, 0.6128, 0.9702], ["C", "2i", 0.3608, 0.7323, 0.6566], ["H", "2i", 0.0256, 0.2342, 0.2144], ["H", "2i", 0.1284, 0.6776, 0.4129], ["H", "2i", 0.1479, 0.3862, 0.3891], ["H", "2i", 0.2017, 0.9202, 0.1407], ["H", "2i", 0.2422, 0.3496, 0.1007], ["H", "2i", 0.2812, 0.8778, 0.8851], ["H", "2i", 0.3295, 0.01, 0.3525], ["H", "2i", 0.3202, 0.4811, 0.8041], ["H", "2i", 0.4455, 0.8014, 0.6742], ["H", "2i", 0.456, 0.6634, 0.5663], ["O", "2i", 0.2528, 0.1772, 0.9415], ["O", "2i", 0.3189, 0.0781, 0.7283], ["O", "2i", 0.3193, 0.3479, 0.6803], ["N", "2i", 0.2557, 0.7681, 0.9892], ["N", "2i", 0.2969, 0.201, 0.7845], ["N", "2i", 0.3294, 0.5918, 0.8167]], "relaxed_in": "r²SCAN+rVV10", "starting_structure": "a measured one from the Crystallography Open Database"}, "ground_state": {"method": "r²SCAN+rVV10", "program": "our DFT code", "energy_above_hull_meV_per_atom": 340, "magnetic_order": "none"}, "notes_on_the_results": {"notes": ["What a shell has below the lowest energy that is counted, as in the 2s bands of N, O and F, is left out, so its count can be short. That limit may run through a band here, so the marks and centres of H 1s and N 2p may depend on it.", "The remaining notes are on the crystal's structure and ground state.", "Its volume ends 6% smaller and its cell's a ends 6% shorter than in the measured structure from which it began. The calculation leaves out thermal and zero-point expansion."]}, "run_times": {"this_property": ["Our DFT code, r²SCAN+rVV10 single point with density of states (50 atoms, 4×4×4 k-mesh, 504-point k-mesh for the density of states): 2.1 min on 16 vCPUs (AMD EPYC)."]}}